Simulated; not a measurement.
{"material": "amorphous Ti₅₆Ge₃₁Al₇La₆ oxide", "family": "optical oxide films and glasses", "design": {"base": "Ti", "second": "Ge", "second_percent": 31, "third": "Al", "third_percent": 7, "fourth": "La", "fourth_percent": 6}, "nominal_atomic_percent": {"Al": 2.39, "Ge": 10.56, "La": 2.04, "O": 65.93, "Ti": 19.08}, "method": "One cell of this glass, which learned potentials quenched from the melt and DFT then relaxed. One cell's values scatter about the glass's. Springs kept the hot anions from pairing. So fast a quench leaves more disorder than a real glass has, and the composition may really crystallise or unmix. VASP then calculated the cells in r²SCAN+rVV10 at one k-point, without spin. A cell counts as relaxed if no force is over 0.15 eV/Å. A learned potential proposes how the ions follow a strain or a field, and directions in which it slides are pinned. That can leave one cell's modulus a fifth too high. The moduli are Voigt's averages, an upper bound. Neighbours are counted within 1.32 times the cation's usual distance to its three nearest anions, and their means are over the cations. The mean bond length averages each kind of bond's median. The formation energy is from the elements' crystals and molecules, whose runs had their own cutoff and k-meshes, with no correction. The electrons' responses are plain r²SCAN's. The spectrum is of independent electrons on a finer mesh, with the empty bands raised by HSE06's shift. Tauc's line is fitted where α is 30,000 to 200,000 per cm, and no gap is given where it ends well below the cells' lowest transitions. The index is at 633 nm, from ε∞ in a finite field, with that spectrum's dispersion.", "check_against_measurements": {"summary": "Against measurements on dense films and bulk glasses of oxides and oxynitrides, this method's mean error, and its root-mean-square error in a change, were: density 1% low and 5% (45 cases); Young's modulus 18% low and 21% (29 cases); index 1% high and 3% (34 cases); dielectric constant κ 3% low and 37% (76 cases); Tauc gap 13% low and 23% (31 cases, and 1 with no value). Over amorphous materials of all sorts, they were 1% high and 2% for 50 bond lengths, and 1% high and 13% for 53 coordination numbers. No formation energy or thermal conductivity was compared.", "properties": {"density": {"bar": "met", "least_change_taken_as_resolved": "12%"}, "Young's modulus": {"bar": "missed, with an error in a change of 21% (23% among films), against a bar of 11% and 64% for predicting no change", "least_change_taken_as_resolved": "26%"}, "refractive index": {"bar": "missed, with an error in a change of 4.1% among films, against a bar of 3.5% and 19% for predicting no change", "least_change_taken_as_resolved": "7%"}, "dielectric constant κ": {"bar": "missed, with an error in a change of 37% (45% among films), against a bar of 15% and 90% for predicting no change", "least_change_taken_as_resolved": "57%"}, "Tauc gap": {"bar": "missed, with an error in a change of 23%, against a bar of 9% and 39% for predicting no change", "least_change_taken_as_resolved": "26%"}, "mean bond length": {"bar": "missed, with an error in a change of 2.7% among films, against a bar of 2% and 22% for predicting no change", "least_change_taken_as_resolved": "4%"}, "mean coordination number": {"bar": "missed, with an error in a change of 13% (15% among films), against a bar of 10% and 69% for predicting no change", "least_change_taken_as_resolved": "17%"}}}, "atoms_in_the_cell": {"Al": 2, "Ge": 11, "La": 2, "O": 66, "Ti": 19}, "density_g_per_cm3": 4.285, "youngs_modulus_gpa": 104.422, "mean_coordination": 5.235, "mean_bond_length_angstrom": 1.946, "formation_energy_ev_per_atom": -2.804, "bulk_modulus_gpa": 83.883, "shear_modulus_gpa": 40.395, "failures": [], "structure_from_the_learned_potential": {"cubic_cell_side_angstrom": 10.637, "positions_angstrom": {"Al": [[6.581, 1.102, 3.982], [2.619, 9.366, 1.264]], "Ge": [[7.489, 8.587, 2.641], [10.496, 8.018, 1.295], [3.823, 2.462, 5.172], [4.507, 7.79, 10.283], [9.847, 2.398, 8.523], [9.884, 5.996, 9.599], [7.56, 5.277, 5.049], [5.256, 9.4, 5.593], [4.378, 2.356, 9.325], [2.466, 5.142, 9.603], [9.063, 7.334, 7.089]], "La": [[9.736, 2.79, 4.208], [0.636, 6.448, 4.283]], "O": [[0.699, 5.106, 10.121], [3.385, 8.972, 7.628], [5.802, 1.052, 2.267], [3.965, 10.589, 5.753], [10.198, 9.895, 0.913], [1.401, 4.504, 3.187], [5.813, 8.11, 9.23], [7.992, 7.87, 8.344], [9.369, 9.886, 8.394], [7.363, 2.693, 0.301], [10.424, 1.314, 2.389], [7.064, 0.635, 7.718], [4.049, 6.053, 3.275], [7.89, 1.176, 5.258], [8.913, 5.509, 3.938], [9.978, 1.83, 10.154], [6.033, 9.075, 1.742], [9.859, 5.957, 7.845], [4.563, 6.516, 7.046], [10.408, 0.251, 4.788], [3.423, 4.207, 5.542], [0.733, 3.098, 8.172], [3.378, 8.74, 2.678], [8.566, 5.277, 10.502], [1.062, 8.027, 8.244], [2.79, 5.07, 0.769], [4.614, 7.899, 4.914], [4.019, 9.432, 0.131], [9.709, 3.959, 1.931], [6.833, 10.453, 10.201], [8.663, 7.571, 1.761], [5.43, 4.371, 0.124], [5.837, 2.891, 8.511], [1.479, 8.318, 0.467], [3.322, 6.789, 9.426], [8.034, 3.754, 5.775], [8.337, 3.272, 8.378], [9.873, 8.405, 6.003], [5.545, 2.122, 5.211], [7.526, 2.496, 3.182], [5.846, 5.17, 4.97], [0.087, 6.273, 1.822], [6.11, 10.042, 4.253], [0.31, 8.589, 3.007], [2.059, 5.431, 7.86], [4.432, 1.671, 0.333], [7.668, 6.598, 6.231], [8.351, 10.036, 3.057], [2.66, 2.051, 6.469], [0.532, 4.216, 5.664], [2.375, 6.84, 5.712], [6.283, 8.948, 6.935], [6.617, 5.506, 8.596], [6.958, 4.862, 2.118], [1.089, 10.465, 7.163], [4.903, 6.919, 1.099], [1.638, 2.708, 1.06], [9.929, 7.667, 10.172], [2.972, 1.935, 3.728], [3.174, 3.589, 9.094], [4.543, 3.413, 2.358], [2.277, 0.387, 1.623], [6.708, 7.361, 3.54], [9.492, 1.526, 7.014], [3.971, 0.867, 8.535], [1.32, 0.051, 9.803]], "Ti": [[4.806, 7.757, 3.001], [5.56, 10.609, 0.763], [6.232, 6.967, 7.75], [10.14, 10.29, 3.074], [7.321, 9.728, 8.536], [3.13, 2.031, 1.925], [10.123, 10.36, 6.556], [2.647, 7.327, 7.47], [0.512, 0.993, 0.611], [0.846, 4.474, 1.565], [6.987, 3.944, 9.581], [6.447, 2.953, 1.794], [4.48, 5.066, 1.508], [2.974, 0.113, 7.268], [7.435, 2.119, 6.672], [4.221, 5.917, 5.244], [0.352, 9.214, 9.383], [8.599, 5.467, 1.888], [1.748, 3.817, 6.85]]}}, "structure_relaxed_by_dft": {"cubic_cell_side_angstrom": 10.626, "positions_angstrom": {"Al": [[6.601, 1.076, 3.988], [2.631, 9.369, 1.269]], "Ge": [[7.492, 8.585, 2.64], [10.493, 8.014, 1.297], [3.834, 2.417, 5.189], [4.491, 7.792, 10.27], [9.832, 2.395, 8.532], [9.858, 5.989, 9.577], [7.546, 5.266, 5.039], [5.236, 9.396, 5.595], [4.367, 2.348, 9.303], [2.454, 5.133, 9.601], [9.048, 7.332, 7.069]], "La": [[9.758, 2.783, 4.217], [0.628, 6.439, 4.273]], "O": [[0.679, 5.089, 10.114], [3.387, 8.961, 7.604], [5.797, 1.053, 2.281], [3.945, 10.595, 5.732], [10.197, 9.88, 0.951], [1.369, 4.466, 3.2], [5.818, 8.086, 9.227], [7.993, 7.87, 8.339], [9.357, 9.899, 8.386], [7.308, 2.723, 0.31], [10.435, 1.314, 2.39], [7.05, 0.638, 7.711], [4.028, 6.059, 3.287], [7.918, 1.138, 5.255], [8.903, 5.501, 3.924], [9.942, 1.817, 10.163], [6.049, 9.075, 1.72], [9.837, 5.941, 7.818], [4.548, 6.491, 7.043], [10.439, 0.284, 4.78], [3.423, 4.174, 5.551], [0.744, 3.068, 8.179], [3.407, 8.796, 2.696], [8.531, 5.286, 10.492], [1.055, 8.012, 8.223], [2.78, 5.064, 0.78], [4.602, 7.881, 4.926], [4.019, 9.443, 0.122], [9.683, 3.946, 1.905], [6.847, 10.468, 10.194], [8.658, 7.562, 1.753], [5.388, 4.454, 0.059], [5.822, 2.904, 8.491], [1.5, 8.298, 0.496], [3.308, 6.79, 9.412], [8.028, 3.744, 5.767], [8.323, 3.273, 8.381], [9.864, 8.408, 5.984], [5.569, 2.099, 5.22], [7.545, 2.479, 3.198], [5.833, 5.145, 4.947], [0.075, 6.252, 1.815], [6.11, 10.012, 4.248], [0.314, 8.562, 3.029], [2.05, 5.421, 7.853], [4.433, 1.681, 0.332], [7.649, 6.611, 6.202], [8.358, 10.032, 3.089], [2.65, 2.027, 6.477], [0.538, 4.208, 5.673], [2.361, 6.816, 5.709], [6.281, 8.945, 6.927], [6.646, 5.502, 8.534], [6.924, 4.864, 2.114], [1.066, 10.45, 7.169], [4.876, 6.939, 1.115], [1.638, 2.703, 1.051], [9.934, 7.664, 10.156], [2.988, 1.922, 3.723], [3.154, 3.575, 9.076], [4.552, 3.411, 2.332], [2.276, 0.401, 1.605], [6.691, 7.353, 3.53], [9.478, 1.542, 7.004], [3.984, 0.847, 8.519], [1.304, 0.043, 9.796]], "Ti": [[4.806, 7.766, 3.015], [5.565, 10.608, 0.76], [6.211, 6.976, 7.721], [10.153, 10.273, 3.076], [7.322, 9.724, 8.539], [3.143, 2.035, 1.921], [10.096, 10.368, 6.525], [2.638, 7.305, 7.46], [0.521, 1.01, 0.619], [0.832, 4.459, 1.562], [6.963, 3.967, 9.556], [6.458, 2.95, 1.839], [4.493, 5.078, 1.491], [2.956, 0.099, 7.267], [7.446, 2.105, 6.66], [4.209, 5.882, 5.234], [0.339, 9.207, 9.351], [8.588, 5.456, 1.88], [1.754, 3.803, 6.854]]}}, "run_times": ["melt and quench on the learned potential PET-MAD-S 1.6 (with VASP's single points, to correct its pressure), 6 runs (97 to 102 atoms): 7,145 to 12,545 s each on 4 vCPUs (AMD EPYC).", "r²SCAN+rVV10 relaxation in VASP, 6 runs (97 to 102 atoms): 611 to 2,698 s each on 16 vCPUs (AMD EPYC, Intel Xeon).", "r²SCAN response to a field in VASP, 4 runs (97 to 102 atoms): 2,455 to 3,629 s each on 16 vCPUs (AMD EPYC).", "r²SCAN+rVV10 force constants in VASP, 4 runs (97 to 102 atoms): 1,290 to 2,768 s each on 16 vCPUs (AMD EPYC, Intel Xeon).", "r²SCAN+rVV10 elastic constants in VASP, 6 runs (97 to 102 atoms): 2,533 to 3,428 s each on 16 vCPUs (AMD EPYC, Intel Xeon).", "HSE06 levels in VASP, 4 runs (97 to 102 atoms): 399 to 564 s each on 16 vCPUs (AMD EPYC).", "r²SCAN optical spectrum in VASP, 4 runs (97 to 102 atoms): 1,094 to 1,670 s each on 16 vCPUs (AMD EPYC)."]}